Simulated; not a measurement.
{"formula": "Sc2CSe", "space_group": "P6_3/mmc", "property": "band gap", "method": {"name": "HSE06, without phonons or spin–orbit coupling", "program": "dft", "known_error": "In our tests HSE06 closed several narrow gaps, of up to 0.3 eV, and an optical one of 0.75 eV. A zero can also be false where the real crystal has a lower symmetry."}, "notes": ["The calculation keeps the crystal's symmetry, so it could miss a gap that needs orbitals or charges to order, or atoms to pair."], "structure": {"cell": {"a": 3.509, "c": 12.29}, "sites": [["Sc", "4f", "1/3", "2/3", 0.5982], ["C", "2a", 0, 0, 0], ["Se", "2c", "1/3", "2/3", 0.25]], "relaxed_in": "r²SCAN", "starting_structure": "a calculated one, made by putting other elements into a structure from the Materials Project or the Crystallography Open Database and relaxing it with the learned potential PET-OMat"}, "values": {"band_gap_eV": 0.0}, "ground_state": {"method": "r²SCAN", "program": "dft", "energy_above_hull_meV_per_atom": 0, "band_gap_eV": 0.0, "magnetic_order": "none"}, "notes_on_the_results": {"notes": ["The bands touch, cross or nearly do, so any gap is under 0.05 eV.", "The band edges aren't followed once the gap has closed, so how far the bands overlap or have crossed is unknown."]}, "run_times": {"this_property": ["HSE06 single point with band energies (8 atoms, 192 k-points, bands at 1 k-point): 17 s on 16 vCPUs (AMD EPYC)."]}}